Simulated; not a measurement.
{"formula": "HfTiO4", "space_group": "P1", "property": "relaxed structure and formation energy", "method": {"name": "r²SCAN", "program": "dft", "known_error": "On oxides and halides in our tests, it missed measured formation enthalpies by 0.07 eV per atom and volumes by 1% on average. Its competing phases and elements may have used any of our builds. Put on one zero, their energies agreed within 0.13 meV per atom in nine of ten, but about one magnetic run in fifty ended in another state."}, "notes": ["A learned potential took the relaxation's first steps, and DFT finished it. No distortion of lower symmetry was looked for, except any that an order of spins or orbitals brings, so the crystal may be unstable against one.", "The values with spin–orbit coupling rest on a further run, with no atom moved. All the others leave it out.", "The hull is built from a list of measured and predicted phases of these elements, in the same method. Most of those were relaxed by a learned potential and then loosely by DFT, which in a few left the potential's cell as it was.", "In our tests the cohesive energies of 22 transition metals missed by 0.4 eV per atom on average, and a compound carries its elements' errors in proportion.", "A label such as Hf1 counts that element's sites, in the structure's order.", "The formation energy is relative to hcp Hf, ω-Ti (lower in r²SCAN than its usual form) and O₂ molecules.", "The relaxed crystal is itself among the listed phases, one from the Materials Project.", "In a wide-gap oxide of Ti, V, Nb, Ta, Mo or W, the gap in r²SCAN is typically 0 to 15% below the measured edge of absorption, by our tests."], "structure": {"cell": {"a": 4.753, "b": 5.609, "c": 10.083, "alpha": 90.34, "beta": 91.18, "gamma": 90.11}, "sites": [["Hf", "1a", 0, 0, 0], ["Hf", "1a", 0.004, 0.0089, 0.4955], ["Hf", "1a", 0.0099, 0.3785, 0.7545], ["Hf", "1a", 0.5113, 0.5134, 0.4921], ["Ti", "1a", 0.0044, 0.3795, 0.2435], ["Ti", "1a", 0.5012, 0.8626, 0.7501], ["Ti", "1a", 0.5002, 0.8772, 0.2459], ["Ti", "1a", 0.5044, 0.515, 1.0023], ["O", "1a", 0.2124, 0.3056, 0.4047], ["O", "1a", 0.2282, 0.075, 0.1707], ["O", "1a", 0.2414, 0.2994, 0.9241], ["O", "1a", 0.2514, 0.0775, 0.6676], ["O", "1a", 0.2629, 0.5744, 0.1598], ["O", "1a", 0.2825, 0.5877, 0.659], ["O", "1a", 0.2755, 0.7895, 0.9046], ["O", "1a", 0.297, 0.8061, 0.4044], ["O", "1a", 0.7012, 0.8023, 0.0878], ["O", "1a", 0.7207, 0.5807, 0.8464], ["O", "1a", 0.7338, 0.7962, 0.5942], ["O", "1a", 0.7528, 0.5846, 0.327], ["O", "1a", 0.7567, 0.082, 0.3271], ["O", "1a", 0.77, 0.0725, 0.8292], ["O", "1a", 0.7727, 0.3116, 0.0832], ["O", "1a", 0.7896, 0.2965, 0.5833]], "relaxed_in": "r²SCAN", "before_relaxation": {"source": "a calculated one from the Materials Project", "space_group": "P1", "cell": {"a": 4.771, "b": 5.685, "c": 10.175, "alpha": 90.15, "beta": 90.94, "gamma": 90.06}, "sites": [["Hf", "1a", 0, 0, 0], ["Hf", "1a", 0.0004, 0.0034, 0.4935], ["Hf", "1a", 0.0026, 0.3644, 0.751], ["Hf", "1a", 0.503, 0.5101, 0.4925], ["Ti", "1a", 0.0033, 0.3695, 0.2429], ["Ti", "1a", 0.4978, 0.8549, 0.7495], ["Ti", "1a", 0.5011, 0.8635, 0.2436], ["Ti", "1a", 0.5035, 0.5096, 0.9997], ["O", "1a", 0.2116, 0.2963, 0.4045], ["O", "1a", 0.2329, 0.0654, 0.1685], ["O", "1a", 0.2378, 0.2971, 0.921], ["O", "1a", 0.244, 0.068, 0.6663], ["O", "1a", 0.2657, 0.5628, 0.1591], ["O", "1a", 0.2751, 0.5793, 0.6599], ["O", "1a", 0.2794, 0.7897, 0.907], ["O", "1a", 0.2893, 0.7964, 0.4027], ["O", "1a", 0.7085, 0.7922, 0.0858], ["O", "1a", 0.7182, 0.572, 0.8417], ["O", "1a", 0.7261, 0.7912, 0.5902], ["O", "1a", 0.7468, 0.5692, 0.3261], ["O", "1a", 0.7595, 0.0666, 0.324], ["O", "1a", 0.7678, 0.064, 0.8282], ["O", "1a", 0.774, 0.3042, 0.0811], ["O", "1a", 0.7823, 0.2891, 0.5801]]}}, "values": {"formation_energy_eV_per_atom": -3.535, "energy_above_hull_meV_per_atom": 29, "cohesive_energy_eV_per_atom": 7.27, "band_gap_eV": 3.4, "gap_is_direct": true, "least_direct_gap_eV": 3.4, "density_g_per_cm3": 7.18, "volume_Å3_per_atom": 11.2, "magnetic_order": "none", "formation_energy_with_spin_orbit_eV_per_atom": -3.533, "band_gap_with_spin_orbit_eV": 3.4, "least_direct_gap_with_spin_orbit_eV": 3.4, "dimensions_of_bonding": 3, "is_polar": true, "nearest_neighbours_Å": {"Ti–O": 1.85, "Hf–O": 2.01}, "neighbours": {"Hf1, Hf2, Hf3 and Hf4": "6 O at 2.01 to 2.23 Å [HfO₆ octahedron, uneven bonds, angles 74 to 111°]", "Ti1, Ti2 and Ti4": "6 O at 1.86 to 2.22 Å [TiO₆ octahedron, uneven bonds, angles 75 to 106°]", "Ti3": "6 O (4 at 1.85 to 1.93 and 2 at 2.19 to 2.20 Å) [TiO₆ octahedron, uneven bonds, angles 77 to 105°]", "O1, O3, O4, O8, O11 and O14": "1 Ti at 1.88 to 1.97 Å and 2 Hf at 2.02 to 2.23 Å", "O2, O12 and O13": "2 Ti (1 at 1.85 to 1.87 and 1 at 2.15 to 2.22 Å) and 1 Hf at 2.06 to 2.09 Å", "O5": "3 Ti (1 at 1.86, 1 at 2.00 and 1 at 2.20 Å)", "O6": "2 Hf at 2.01 and 2.06 Å and 1 Ti at 2.06 Å", "O7, O9, O10 and O15": "2 Ti at 1.89 to 2.12 Å and 1 Hf at 2.02 to 2.23 Å", "O16": "3 Hf (1 at 2.01, 1 at 2.05 and 1 at 2.11 Å)"}, "shortest_distances_of_other_pairs_Å": {"Ti–Ti": 3.18, "Hf–Ti": 3.22, "Hf–Hf": 3.27}, "lowest_mixture_of_other_formulas": [{"formula": "HfO2", "space_group": "P2_1/c", "share_of_atoms": 0.5, "formation_energy_eV_per_atom": -3.802, "structure_is_from": "the Materials Project"}, {"formula": "TiO2", "space_group": "I4_1/amd", "share_of_atoms": 0.5, "formation_energy_eV_per_atom": -3.326, "structure_is_from": "the Materials Project"}], "energy_above_that_mixture_meV_per_atom": 29}, "measured": ["Measured on HfTiO4 (Pbcn): density 7.21 g/cm³.", "Measured on HfTiO4 (orthorhombic alpha-PbO2 type, disordered, Pbcn): formation enthalpy -2034 kJ/mol, or -3.513 eV/atom (powder, 298 K, oxide-melt solution calorimetry with tabulated oxide enthalpies).", "Measured on HfTiO4 (orthorhombic alpha-PbO2 type, disordered, Pbcn): formation enthalpy -3.513 eV/atom (powder, 298 K, oxide-melt solution calorimetry with tabulated oxide enthalpies).", "Measured on HfTiO4 (orthorhombic, Pbcn): optical gap 3.42 eV (nanostructure, nanocrystalline sputtered film, allowed indirect transition, optical transmission)."], "notes_on_the_results": {"notes": ["Through its 6 O, each Hf shares edges with 0 to 2 Hf and 0 to 2 Ti, and corners with 0 to 6 Hf (Hf–O–Hf 120 to 129°) and 2 to 8 Ti. Through its 6 O, each Ti shares edges with 0 to 2 Hf and 0 to 2 Ti, and corners with 2 to 8 Hf and 0 to 6 Ti (Ti–O–Ti 127 to 133°).", "The TiO₂ in the mixture lies 14 meV per atom below its usual form, which is in space group P4_2/mnm (COD 9001681).", "Another structure of this formula, one from the Materials Project in space group P2_12_12, lies 15 meV per atom above the crystal.", "No moments survive from a start with parallel spins.", "The band gap is direct, at Γ. The conduction bands are as low at a point near k = (0.02, −0.06, 0.17), to within 0.01 eV. Here k is in the reciprocal axes of the conventional cell."]}, "run_times": {"relaxation_and_ground_state": ["The learned potential PET-MAD, first guess at the structure, which DFT may not use (24 atoms): 16 s on 4 vCPUs (Intel Xeon).", "r²SCAN single point, 2 runs (24 atoms): 14 s (32 k-points, spin-polarised) and 28 s (144 k-points) on 16 vCPUs (AMD EPYC).", "r²SCAN single point (24 atoms, 24 k-points): 18 s on 4 vCPUs (AMD EPYC).", "r²SCAN relaxation (24 atoms, 32 k-points, 6 steps): 12 s on 16 vCPUs (AMD EPYC).", "r²SCAN single point with band energies, 2 runs (24 atoms, 32 k-points): 11 s (bands at 26 k-points) and 22 s (bands at 101 k-points) on 16 vCPUs (AMD EPYC).", "r²SCAN+SOC single point with band energies (24 atoms, 24 k-points, bands at 14 k-points): 27 s on 16 vCPUs (AMD EPYC).", "Together these used 33 vCPU-minutes."]}}